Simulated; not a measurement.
{"formula": "BaSr3Ti4O12", "space_group": "I4mm", "property": "band gap", "method": {"name": "HSE06, without phonons or spin–orbit coupling, but for the values that name the coupling", "program": "dft", "known_error": "In our tests on 25 oxides of early transition metals to which it gave 2 to 4 eV, HSE06 missed the measured gap, mostly an edge of absorption, by 0.4 eV on average, and was usually too wide."}, "notes": ["Whether the gap is direct is left open, since the calculated cell is nearly 4 copies of a smaller one, whose bands it folds together."], "values": {"band_gap_eV": 3.34, "gap_type": null, "least_direct_gap_eV": null, "band_gap_with_spin_orbit_eV": 3.34}, "measured": ["Measured on Ba0.25Sr0.75TiO3 (alloy, Pm-3m): band gap 3.4 eV (film, UV-vis spectrophotometry)."], "structure": {"cell": {"a": 7.844, "c": 7.927}, "sites": [["Ba", "2a", 0, 0, 0.0004], ["Sr", "2a", 0, 0, 0.4955], ["Sr", "4b", 0, 0.5, 0.4962], ["Ti", "8c", 0.2497, 0.2497, 0.744], ["O", "8c", 0.2472, 0.2472, 0.5089], ["O", "8d", 0.2512, 0, 0.2589], ["O", "8d", 0.2527, 0, 0.7565]], "relaxed_in": "r²SCAN", "starting_structure": "an ordered model of a disordered alloy, made by putting other elements into a structure from the Materials Project or the Crystallography Open Database and relaxing it with the learned potential PET-OMat"}, "ground_state": {"method": "r²SCAN", "program": "dft", "energy_above_hull_meV_per_atom": 5, "band_gap_eV": 2.26, "magnetic_order": "none"}, "notes_on_the_results": {"notes": ["Spin–orbit coupling doesn't change the gap in r²SCAN on this structure, and so is taken not to change HSE06's."]}, "run_times": {"this_property": ["HSE06 single point (20 atoms, 32 k-points): 15 s on 16 vCPUs (AMD EPYC).", "r²SCAN+SOC single point with band energies (20 atoms, 32 k-points, with a search for the band edges over many further k-points): 29 s on 16 vCPUs (AMD EPYC).", "Together these used 12 vCPU-minutes.", "Of these, the runs added for a study of the band edges with spin–orbit coupling (methods run: r²SCAN+SOC) used 7.7 vCPU-minutes.", "A calculation may also rest on runs that weren't added for it."]}}